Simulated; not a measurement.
{"formula": "YCoIr2Ga4", "space_group": "R-3m", "property": "orbital make-up of the electronic states", "method": {"name": "r²SCAN, with Löwdin's projections of the states", "program": "our DFT code", "known_error": "In our tests on 61 crystals, our DFT code and VASP agreed within 0.05 eV on a centre and 1 point on a share nine times in ten, but another choice of orbitals often changes a share by 10 to 60% of itself, and typically moves a centre by 0.1 eV, or by 0.3 for an early metal's d and 0.7 for a metal's p."}, "notes": ["Our DFT code projects the states on free atoms' orbitals, made orthogonal by Löwdin's method, and our own script averages over energy, so counts and shares are approximate.", "A shell's centre is the mean energy of the middle 80% of its filled states, over all its element's atoms, and its marks are the means around their 10% and 90% points. Its count includes its share of the bonds, so a formally empty shell has one too.", "Energies are from the Fermi level, and states are counted down to −12 eV, or −17 for Y 4d, Ga 4s and Ga 4p. A shell may have gaps between its marks, so its centre is a mean and needn't be a level. Weight in a distant band can pull a mark far out, and the centre too.", "Densities of states are of both spins, and are converged to about 5%, except beside narrow peaks and in dips. Those at the Fermi level are averaged over about 0.1 eV, so beside a steep edge they take in its tail.", "The rest of the states lies in shells that aren't named, such as most elements' outer s, or in no orbital, as between the atoms. Most metals' empty p shells aren't projected on, so their neighbours' counts and shares take in part of that weight.", "The d shell of Y is wide enough to take in part of the neighbours' states, so its weight in the filled states and at the Fermi level can be too high.", "These states are calculated without spin–orbit coupling, which would split Ir 5d.", "The remaining notes are on the crystal's structure and ground state.", "r²SCAN puts the magnetic metals Cr, Fe and Co too low in energy beside many of their compounds, so one that has been made can seem unstable, most of all where that element is among its competing phases.", "r²SCAN can give a metal moments that are too large, or that the real one lacks, and can choose the wrong order."], "caution": "The crystal's structure or ground state is in some doubt; see the notes after the results.", "values": {"filled_shells": {"Y 4d": {"electrons_per_atom": 2.1, "centre_eV": -2.4, "lower_mark_eV": -6.8, "upper_mark_eV": -0.3}, "Co 3d": {"electrons_per_atom": 7.9, "centre_eV": -2.1, "lower_mark_eV": -4.2, "upper_mark_eV": -0.9}, "Ir 5d": {"electrons_per_atom": 8.1, "centre_eV": -3.05, "lower_mark_eV": -5.5, "upper_mark_eV": -1.3}, "Ga 4s": {"electrons_per_atom": 1.1, "centre_eV": -7.43, "lower_mark_eV": -10.3, "upper_mark_eV": -3.2}, "Ga 4p": {"electrons_per_atom": 2.2, "centre_eV": -4.08, "lower_mark_eV": -8.6, "upper_mark_eV": -1.0}}, "states_at_the_fermi_level_per_eV_per_atom": 0.41, "mean_states_per_eV_per_atom_in_ranges_from_the_fermi_level": {"−1.5 to 0 eV": 0.6, "−0.3 to 0 eV": 0.35, "0 to 0.3 eV": 0.44, "0 to 1.5 eV": 0.43}, "shares_at_the_fermi_level_percent": {"Ga 4p": 28, "Ir 5d": 27, "Y 4d": 19, "Co 3d": 17, "Ga 4s": 3, "the rest": 6}, "states_at_the_fermi_level_per_eV_per_atom_of_its_element": {"Y 4d": 0.63, "Co 3d": 0.57, "Ir 5d": 0.44, "Ga 4s": 0.021, "Ga 4p": 0.23}}, "structure": {"cell": {"a": 4.178, "c": 25.382}, "sites": [["Y", "3a", 0, 0, 0], ["Co", "3b", 0, 0, 0.5], ["Ir", "6c", 0, 0, 0.2361], ["Ga", "6c", 0, 0, 0.134], ["Ga", "6c", 0, 0, 0.4016]], "relaxed_in": "r²SCAN", "starting_structure": "a calculated one from the Alexandria database"}, "ground_state": {"method": "r²SCAN", "program": "our DFT code", "energy_above_hull_meV_per_atom": 101, "magnetic_order": "antiferromagnetic"}, "notes_on_the_results": {"notes": ["Within 1.5 eV of the Fermi level the density of states, per eV and atom and averaged over about 0.1 eV, is highest (1.01) at −1.45 eV. Within 1.5 eV of the Fermi level it is lowest (0.33) at −0.20 eV.", "The remaining notes are on the crystal's structure and ground state.", "A non-collinear magnetic order, of which none was calculated, is likely to be lower.", "In its magnetic order, a distortion shifts atoms by up to 0.02 Å, which is averaged out in the structure that is given."]}, "run_times": {"this_property": ["Our DFT code, r²SCAN single point with density of states (32 atoms, 5×5×5 k-mesh, 640-point k-mesh for the density of states, spin-polarised): 4.8 min on 16 vCPUs (AMD EPYC)."]}}